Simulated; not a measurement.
{"formula": "V3Ru5", "space_group": "Pbam", "property": "electric field gradients and quadrupole couplings", "method": {"name": "r²SCAN", "program": "dft", "known_error": "In our tests on 74 crystals, 83 quadrupole couplings of various elements lay typically 10% from the measured ones, and within 25% four times in five, though small ones can be far off."}, "notes": ["The gradients are for atoms at rest. Vzz is the tensor's principal value of largest size. A coupling is the size of eQVzz/h, for the isotope's tabulated quadrupole moment Q (Stone, IAEA, INDC(NDS)-0833, 2021). A site's number counts its element's sites in the structure's order."], "caution": "Some of these results are doubtful; see the notes after them.", "values": {"sites": {"V1": {"Vzz_1e21_V_per_m2": 2.85, "asymmetry": 0.15, "Vzz_axis": "at 84° to its shortest bond (to Ru)", "isotope": "51V", "quadrupole_coupling_size_MHz": 3.58, "highest_NQR_line_MHz": 0.766}, "V2": {"Vzz_1e21_V_per_m2": -1.4, "asymmetry": 0.99, "isotope": "51V", "quadrupole_coupling_size_MHz": 1.76, "highest_NQR_line_MHz": 0.338}, "Ru1": {"Vzz_1e21_V_per_m2": 3.54, "asymmetry": 0.61, "isotope": "101Ru", "quadrupole_coupling_size_MHz": 39.4, "highest_NQR_line_MHz": 11.1}, "Ru2": {"Vzz_1e21_V_per_m2": -3.74, "asymmetry": 0.94, "isotope": "101Ru", "quadrupole_coupling_size_MHz": 41.6, "highest_NQR_line_MHz": 11.1}, "Ru3": {"Vzz_1e21_V_per_m2": -3.24, "asymmetry": 0.86, "isotope": "101Ru", "quadrupole_coupling_size_MHz": 36.1, "highest_NQR_line_MHz": 9.75}}}, "structure": {"cell": {"a": 5.202, "b": 10.064, "c": 4.111}, "sites": [["V", "2a", 0, 0, 0], ["V", "4h", 0.1477, 0.359, 0.5], ["Ru", "2c", 0, 0.5, 0], ["Ru", "4g", 0.1346, 0.7699, 0], ["Ru", "4h", 0.1746, 0.109, 0.5]], "relaxed_in": "r²SCAN", "starting_structure": "a guess, made by putting other elements into another crystal's structure, and relaxing or resizing it with learned potentials"}, "ground_state": {"method": "r²SCAN", "program": "dft", "energy_above_hull_meV_per_atom": 0, "magnetic_order": "none"}, "notes_on_the_results": {"notes": ["By Löwdin's projections, V1's d orbitals hold 3.82 electrons, and dxy + dx²−y² − (dxz + dyz)/2 − dz² is +0.12, with z along the axis of Vzz; V2's d orbitals hold 3.80 electrons, and dxy + dx²−y² − (dxz + dyz)/2 − dz² is −0.07, with z along the axis of Vzz. These counts move charge from anions to cations, so they compare only between sites with like neighbours, and to about 0.03 electron. A positive imbalance makes Vzz more positive, but uneven p orbitals, which aren't counted, often outweigh it.", "At Ru1, Ru2 and Ru3, a coarser mesh of k-points may change the gradient by up to a quarter, or by 0.04 × 10²¹ V/m² where it is small.", "Where the asymmetry is near 1, Vzz's sign and axis say little."]}, "run_times": {"this_property": ["r²SCAN single point with electric field gradients, 2 runs (16 atoms): 19 s (432 k-points) and 21 s (900 k-points) on 16 vCPUs.", "r²SCAN single point (16 atoms, 432 k-points): 20 s on 16 vCPUs (AMD EPYC).", "Together these used 16 vCPU-minutes."]}}